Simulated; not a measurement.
{"formula": "Pr5Ru19P12", "space_group": "P-62m", "property": "relaxed structure and formation energy", "method": {"name": "r²SCAN", "program": "our DFT code", "known_error": "On compounds of trivalent lanthanides with 4f in the core in our tests, it missed measured volumes by 1.5% and five formation enthalpies by 0.1 eV per atom on average. Its competing phases and elements may have used any of our builds. Put on one zero, their energies agreed within 0.13 meV per atom in nine of ten, but about one magnetic run in fifty ended in another state."}, "notes": ["A learned potential took the relaxation's first steps, and DFT finished it. No distortion of lower symmetry was looked for, except any that an order of spins or orbitals brings, so the crystal may be unstable against one.", "The hull is built from a list of measured and predicted phases of these elements, in the same method. Most of those were relaxed by a learned potential and then loosely by DFT, which in a few left the potential's cell as it was.", "The states at the Fermi level are averaged over about 0.1 eV.", "A label such as Pr1 counts that element's sites, in the structure's order.", "The formation energy is relative to double hcp Pr, hcp Ru and black P (measured enthalpies usually start from red P or else from white P, which lies higher).", "Our list of phases has no other structure of this formula, so none was compared.", "Pr is calculated as trivalent, with its 4f electrons held in the core, so their moment and levels are left out. Its PAW file is pslibrary's, regenerated with an added f projector that was set by agreement with VASP.", "Holding 4f in the core leaves false steps in formation energy from one lanthanide to the next. The energy above the hull mostly cancels these steps. A frozen 4f shell overstates the lanthanides' contraction."], "values": {"formation_energy_eV_per_atom": -0.885, "energy_above_hull_meV_per_atom": 0, "band_gap_eV": 0.0, "states_at_fermi_level_per_eV_per_atom": 0.45, "unenhanced_sommerfeld_coefficient_mJ_per_K2_per_mol_of_atoms": 1.07, "density_g_per_cm3": 9.05, "volume_Å3_per_atom": 15.28, "magnetic_order_without_4f_moments": "none", "dimensions_of_bonding": 3, "is_polar": false, "nearest_neighbours_Å": {"Ru–P": 2.25, "Pr–P": 3.01, "Pr–Ru": 3.07}, "neighbours": {"Pr1": "6 P at 3.01 Å and 9 Ru (3 at 3.14 and 6 at 3.17 Å) [PrP₆ trigonal prism; 3 more P at 3.95 Å]", "Pr2": "10 Ru at 3.07 to 3.37 Å and 6 P (4 at 3.09 and 2 at 3.14 Å) [PrP₆ trigonal prism; 2 more P at 3.75 Å]", "Ru1": "3 P at 2.37 Å and 6 Pr at 3.07 Å [RuP₃ trigonal plane]", "Ru2": "5 P (1 at 2.25 and 4 at 2.83 Å) and 8 Ru (2 at 2.83, 2 at 2.84 and 4 at 2.89 Å) [1 more P at 3.23 Å]", "Ru3": "4 P (2 at 2.28 and 2 at 2.35 Å), 6 Ru at 2.84 Å and 2 Pr at 3.15 Å [RuP₄ tetrahedron, angles 107 to 117°]", "Ru4": "4 P (1 at 2.36, 2 at 2.39 and 1 at 2.43 Å), 5 Ru (1 at 2.83 and 4 at 2.84 Å) and 3 Pr (1 at 3.14 and 2 at 3.16 Å) [RuP₄ tetrahedron, angles 103 to 118°]", "Ru5": "4 P (1 at 2.33, 1 at 2.38 and 2 at 2.51 Å), 5 Ru (1 at 2.70, 2 at 2.84 and 2 at 2.89 Å) and 3 Pr (2 at 3.17 and 1 at 3.37 Å) [RuP₄ tetrahedron, angles 106 to 112°]", "P1": "7 Ru (1 at 2.25, 2 at 2.43 and 4 at 2.51 Å) and 2 Pr at 3.14 Å", "P2": "5 Ru (2 at 2.35, 2 at 2.36 and 1 at 2.37 Å) and 4 Pr at 3.09 Å", "P3": "7 Ru (5 at 2.28 to 2.39 and 2 at 2.83 Å) and 2 Pr at 3.01 Å"}, "lowest_mixture_of_other_formulas": [{"formula": "PrRu2P2", "space_group": "I4/mmm", "share_of_atoms": 0.509, "formation_energy_eV_per_atom": -1.112, "structure_is_from": "the Materials Project"}, {"formula": "Pr2Ru12P7", "space_group": "P-6", "share_of_atoms": 0.389, "formation_energy_eV_per_atom": -0.789, "structure_is_by_analogy": true}, {"formula": "Ru", "share_of_atoms": 0.102}], "energy_above_that_mixture_meV_per_atom": -11}, "structure": {"cell": {"a": 12.581, "c": 4.013}, "sites": [["Pr", "2c", "1/3", "2/3", 0], ["Pr", "3g", 0.1843, 0, 0.5], ["Ru", "1a", 0, 0, 0], ["Ru", "3f", 0.5551, 0, 0], ["Ru", "3g", 0.7145, 0, 0.5], ["Ru", "6j", 0.1845, 0.8057, 0], ["Ru", "6k", 0.1238, 0.4917, 0.5], ["P", "3f", 0.3761, 0, 0], ["P", "3f", 0.8114, 0, 0], ["P", "6k", 0.1711, 0.6959, 0.5]], "relaxed_in": "r²SCAN", "before_relaxation": {"source": "a calculated one from the Materials Project", "space_group": "P-62m", "cell": {"a": 12.578, "c": 4.017}, "sites": [["Pr", "2c", "1/3", "2/3", 0], ["Pr", "3g", 0.1841, 0, 0.5], ["Ru", "1a", 0, 0, 0], ["Ru", "3f", 0.5548, 0, 0], ["Ru", "3g", 0.7144, 0, 0.5], ["Ru", "6j", 0.1847, 0.8058, 0], ["Ru", "6k", 0.1239, 0.492, 0.5], ["P", "3f", 0.3757, 0, 0], ["P", "3f", 0.8113, 0, 0], ["P", "6k", 0.1714, 0.6963, 0.5]]}}, "notes_on_the_results": {"notes": ["Through its 6 P, Pr1 shares faces with 2 Pr, edges with 12 Ru, and corners with 18 Ru. Through its 6 P, Pr2 shares faces with 2 Pr, edges with 2 Pr and 10 Ru, and corners with 4 Pr (Pr–P–Pr 134°) and 14 Ru. Through its 3 to 5 P, each Ru shares edges with 2 to 6 Pr and 0 to 10 Ru, and corners with 0 to 8 Pr and 8 to 14 Ru (Ru–P–Ru 106 to 149°).", "The relaxed crystal is itself among the listed phases, one from the Materials Project, and the Materials Project or the COD lists a sample in its space group.", "No lower state came from starting with parallel or opposed spins."]}, "run_times": {"relaxation_and_ground_state": ["The learned potential PET-OMat, first guess at the structure, which DFT may not use (36 atoms): 17 s on 4 vCPUs (AMD EPYC).", "Our DFT code, r²SCAN single point (36 atoms, 24 k-points, spin-polarised): 1.8 min on 4 vCPUs (Intel Xeon).", "Our DFT code, r²SCAN single point, 13 runs: from 18 s (36 atoms, 81 k-points, light settings) to 3.1 min (72 atoms, 45 k-points, spin-polarised, light settings) on 16 vCPUs, summing to 11 min.", "Our DFT code, r²SCAN relaxation (36 atoms, 81 k-points, 5 steps): 43 s on 16 vCPUs (AMD EPYC).", "Our DFT code, r²SCAN single point with band energies (36 atoms, 160 k-points, bands at 66 k-points): 73 s on 16 vCPUs (AMD EPYC).", "Together these used 3.6 vCPU-hours."]}}